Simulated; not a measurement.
{"formula": "Na3Si17", "space_group": "Fd-3m", "property": "sound speeds, the Debye temperature, and rough estimates of the thermal conductivity", "method": {"name": "Christoffel's equation for sound, starting from the crystal as relaxed in r²SCAN+D4", "program": "dft", "in_general": "The elastic constants, from strained cells in the ground state's own method, give the speeds and the Debye temperature. Cahill's model gives the conductivity of a glass, and Slack's formula a rough one for the crystal, with no scattering calculated and the anharmonicity guessed from Poisson's ratio. In our test on 51 measured crystals, with r²SCAN's elastic constants, Slack's was typically off by a factor of 2.6, either way. The ground state's own program gives the stresses. Our own scripts fit the elastic constants to them, and apply the published formulas."}, "values": {"longitudinal_sound_speed_of_a_polycrystal_in_km/s": null, "shear_sound_speed_of_a_polycrystal_in_km/s": null, "Debye_mean_of_the_sound_speeds_in_km/s": null, "highest_sound_speed_in_any_direction_in_km/s": null, "lowest_sound_speed_in_any_direction_in_km/s": null, "acoustic_impedance_of_a_polycrystal_in_MRayl": null, "Debye_temperature_from_the_elastic_constants_in_K": null, "least_lattice_thermal_conductivity_at_300_K_by_Cahill's_model_in_W/(m_K)": null, "lattice_thermal_conductivity_at_300_K_by_Slack's_formula_in_W/(m_K)": null}, "structure": {"origin_choice": 2, "cell": {"a": 14.692}, "sites": [["Na", "8a", 0.125, 0.125, 0.125], ["Na", "16d", 0.5, 0.5, 0.5], ["Si", "8b", 0.375, 0.375, 0.375], ["Si", "32e", 0.2822, 0.2822, 0.2822], ["Si", "96g", 0.0674, 0.0674, 0.871]], "relaxed_in": "r²SCAN+D4", "starting_structure": "a measured one from the Crystallography Open Database"}, "notes_on_the_results": {"notes": ["Sound, from the elastic constants by the DFT code's r²SCAN+D4: not settled. By the program dftd4, D4's coefficients change steeply with the strain, as they do at a step in that term, so the stresses give no reliable elastic constants."]}, "run_times": {"this_calculation": ["r²SCAN+D4 relaxation in a fixed cell for the elastic constants, 3 runs (40 atoms, 7×7×7 k-mesh): from 35 s (2 steps) to 2.2 min (4 steps) on 16 vCPUs (AMD EPYC), summing to 4.9 min.", "dftd4, D4 dispersion coefficients under strain (40 atoms): 1 s on 4 vCPUs (AMD EPYC).", "Together these used 78 vCPU-minutes."]}}